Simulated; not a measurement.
{"formula": "Sr2ClF3", "space_group": "P-3m1", "property": "spin–orbit splittings at the band edges", "method": {"name": "r²SCAN with spin–orbit coupling", "program": "dft", "known_error": "In our tests on 11 semiconductors with no atom heavier than tellurium, r²SCAN's split-off energies were typically 5% under the measured ones (in Carrier and Wei, arXiv:cond-mat/0403409), while its gaps are usually too narrow, and its spin splittings have had only one test against measurement (Sakano et al., arXiv:1205.3005)."}, "notes": ["The bands, and so the gap, were made self-consistent with spin–orbit coupling, with no atom moved.", "The crystal has an inversion, which with time reversal keeps every level twofold, so no band's spins are split.", "The remaining notes are on the crystal's structure and ground state.", "The gap of a halide in r²SCAN is typically 25 to 35% too narrow, by our tests."], "values": {"r²SCAN_gap_without_the_coupling_eV": 6.74, "r²SCAN_gap_with_the_coupling_eV": 6.72, "valence_top_at": "Γ", "conduction_bottom_at": "Γ", "valence_split_off_energy_eV": 0.12, "valence_spin_splitting_meV": 0, "valence_spin_splitting_coefficient_α_eV_Å": 0, "conduction_spin_splitting_meV": 0, "conduction_spin_splitting_coefficient_α_eV_Å": 0}, "structure": {"cell": {"a": 4.173, "c": 6.952}, "sites": [["Sr", "2d", "1/3", "2/3", 0.3025], ["Cl", "1a", 0, 0, 0], ["F", "1b", 0, 0, 0.5], ["F", "2d", "1/3", "2/3", 0.6679]], "relaxed_in": "r²SCAN", "starting_structure": "a calculated one from the Open Quantum Materials Database"}, "ground_state": {"method": "r²SCAN", "program": "dft", "energy_above_hull_meV_per_atom": 63, "magnetic_order": "none"}, "notes_on_the_results": {"notes": ["Without the coupling, the valence edge at Γ has three levels within 62 meV. With it, the second pair of levels there lies 44 meV lower than the first, and the third 153 meV lower. That fits one threefold level which the crystal field has split, with a split-off energy of 123 meV, though the levels' orbitals weren't examined.", "Without the coupling, the conduction edge isn't a threefold level that lies clear of the other bands, so it gets no split-off energy."]}, "run_times": {"this_property": ["r²SCAN+SOC single point with band energies (6 atoms, 144 k-points, with a search for the band edges over many further k-points): 6 s on 16 vCPUs (Intel Xeon)."]}}